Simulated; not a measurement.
{"formula": "CH3CeO7S", "space_group": "P4_1", "property": "band gap", "method": {"name": "HSE06, without phonons or spin–orbit coupling", "program": "dft", "known_error": "We have no test on such magnets, and in our tests on 44 magnetic insulators of 3d metals HSE06 missed the measured gap by 0.7 eV on average."}, "notes": ["The remaining notes are on the crystal's structure and ground state.", "r²SCAN+U can choose the wrong magnetic order, or give one to a crystal that really has none."], "caution": "The crystal's structure or ground state is in some doubt; see the notes after the results.", "structure": {"cell": {"a": 6.985, "c": 11.774}, "sites": [["Ce", "4a", 0.1102, 0.3598, 0], ["H", "4a", 0.0103, 0.8438, 0.0417], ["H", "4a", 0.1744, 0.5956, 0.2265], ["H", "4a", 0.3747, 0.5378, 0.1812], ["C", "4a", 0.0967, 0.8501, 0.9641], ["S", "4a", 0.2498, 0.3865, 0.6913], ["O", "4a", 0.012, 0.8532, 0.6761], ["O", "4a", 0.1305, 0.4618, 0.5989], ["O", "4a", 0.1293, 0.3404, 0.7905], ["O", "4a", 0.1409, 0.6972, 0.9144], ["O", "4a", 0.211, 0.6545, 0.4011], ["O", "4a", 0.2429, 0.5628, 0.1575], ["O", "4a", 0.3939, 0.5345, 0.723]], "relaxed_in": "r²SCAN+U (U = 1 eV on Ce)", "starting_structure": "a measured one from the Crystallography Open Database"}, "values": {"band_gap_eV": 4.66, "gap_type": "direct", "valence_top_at": "Γ", "conduction_bottom_at": "Γ", "least_direct_gap_eV": 4.66, "sizes_of_the_largest_moments_within_atomic_spheres_μB": {"Ce": 0.95}}, "ground_state": {"method": "r²SCAN+U", "program": "dft", "energy_above_hull_meV_per_atom": 42, "band_gap_eV": 2.03, "magnetic_order": "ferromagnetic", "kind_of_order_is_decided_in_this_method": false}, "notes_on_the_results": {"notes": ["Both edges belong to the majority spin.", "The valence bands are as high at X, to within 0.01 eV.", "The remaining notes are on the crystal's structure and ground state.", "The magnetic order is undecided, since the lowest states are too close to rank with confidence."]}, "run_times": {"this_property": ["HSE06 single point with band energies (52 atoms, 18 k-points, bands at 4 k-points, spin-polarised): 18 min on 32 vCPUs (AMD EPYC)."]}}